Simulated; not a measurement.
{"conductor": "TiSi2 (C54)", "space_group": "Fddd", "boundary": "(023) twin boundary", "disorientation_deg": 69, "series": ["The resistance of grain boundaries in TiSi2 (C54): twins by 180° about the boundary's normal", "The resistance of the (023) twin boundary in C54 conductors"], "method": "Landauer transmission at zero bias between two semi-infinite perfect crystals, from plane-wave PAW DFT in our DFT code, in r²SCAN, PBEsol and LAK (the meta-GGA of Lebeda, Aschebrock and Kümmel), all on one structure. The junction's potential comes from a slab of 247 atoms, with about 15 Å or more of each crystal, k-points that span 38 Å or more, a Gaussian smearing of 0.1 eV and no search for lower electronic states. The program then solved that slab again with Fermi–Dirac occupations at 300 K, on k-points that it chose for an error of 1% in the resistance (196 inequivalent ones in r²SCAN, where the table of runs counts the first run's). Each crystal's potential comes from a bulk run of its own. The plane waves fade out smoothly around 360 eV in r²SCAN, 330 eV in PBEsol and 570 eV in LAK. The conductance per area, G, is averaged over the electrons' energies at 300 K, with the atoms at rest, and is summed over 498 inequivalent k-points in r²SCAN, which the program refined. With G₁ and G₂ the perfect crystals' ballistic conductances, the specific resistance is 1/G − (1/G₁ + 1/G₂)/2, a formula that takes the arriving electrons' directions to be randomised. 1 fΩ m² is 10⁻¹⁵ Ω m².", "structure_found_by": "The clean boundary is flat, ordered and at 0 K. 1,664 trials on interatomic potentials, ranked by the learned potential PET-MAD, proposed its forms, at the crystal's own composition. r²SCAN relaxed the best in a periodic bicrystal, whose boundaries are about 13 Å apart, and this is the lowest that ended soundly, or the simplest that ties with it. It was then set between two perfect crystals at r²SCAN's lattice, which were held at the offset of that bicrystal's grains, and r²SCAN relaxed the 18 Å between them again, in a slab with about 7 Å or more of each.", "tests": "On 15 ordered grain boundaries in 11 conductors, 25 Å of each crystal in the slab changed the resistance by at most 0.5%. Relaxing a region about 10 Å thicker around each of those boundaries changed its resistance by at most 2%. As a second code, SIESTA with TBtrans repeated 200 of our smaller ordered boundaries in PBEsol, on the same structures and by the same formula. Of those, 95 had a guest, and 183 were drawn at random. It gave no result on 2 more. Our DFT code's whole resistance differed from SIESTA's by a median 1.3%, and by at most 20%.", "lab_check": "We found no usable measurement of the resistance of a boundary or fault in such a compound. On elemental metals' clean boundaries this method missed its lab check, as in earlier studies, since real polycrystals resisted up to several times as much.", "results": {"r²SCAN": {"specific_resistance_fOhm_m2": 2.04, "conductance_per_fOhm_m2": 0.2691, "perfect_crystal's_ballistic_conductance_per_fOhm_m2": 0.598, "percent_of_channels_reflected": 55.0, "program's_estimate_of_the_k_sum's_error_in_the_conductance_percent": 0.8}, "PBEsol": {"specific_resistance_fOhm_m2": 2.05, "conductance_per_fOhm_m2": 0.2684, "perfect_crystal's_ballistic_conductance_per_fOhm_m2": 0.597, "percent_of_channels_reflected": 55.1, "program's_estimate_of_the_k_sum's_error_in_the_conductance_percent": 0.8}, "LAK": {"specific_resistance_fOhm_m2": 2.01, "conductance_per_fOhm_m2": 0.2721, "perfect_crystal's_ballistic_conductance_per_fOhm_m2": 0.602, "percent_of_channels_reflected": 54.8, "program's_estimate_of_the_k_sum's_error_in_the_conductance_percent": 0.8}}, "range_across_methods_as_percent_of_their_mean": 1.9, "resistivity_that_one_such_boundary_across_a_line_every_10_nm_would_add_uOhm_cm": {"r²SCAN": 20.4, "PBEsol": 20.5, "LAK": 20.1}, "copper_calculated_likewise": {"boundary": "Σ5 (210)[001] symmetric tilt boundary", "specific_resistance_fOhm_m2": {"r²SCAN": 0.142, "PBEsol": 0.14, "LAK": 0.146}, "this_boundary's_over_that": {"r²SCAN": 14, "PBEsol": 15, "LAK": 14}}, "the_boundary": {"about": "In r²SCAN, for the clean boundary in the periodic bicrystal. A bond joins unlike atoms within 3.47 Å. An atom is disturbed if its neighbours lie, as a root mean square, over a tenth of the shortest bond from their places in either grain.", "lattice_constants_A": [4.779, 8.228, 8.521], "energy_J_m2": 1.582, "excess_volume_A3_per_A2": 0.25, "repeat's_area_A2": 71.7, "the_boundary's_plane_is": "no mirror or glide plane", "disturbed_atoms_per_nm2": 43.3, "net_bonds_missing_per_nm2": 2.8, "shortest_distances_A": {"bicrystal": {"Si–Si": 2.31, "Si–Ti": 2.44, "Ti–Ti": 3.0}, "bulk": {"Si–Si": 2.52, "Si–Ti": 2.55, "Ti–Ti": 3.19}}}, "its_electrons": {"method": "r²SCAN", "percent_reflected_at_0.15_eV_below_the_Fermi_level_at_it_and_0.15_eV_above": [54, 55, 56], "least_and_most_Bader_charge_e": {"between_the_crystals": {"Si": [-1.08, -0.44], "Ti": [1.15, 1.3]}, "in_the_lower_crystal": {"Si": -0.62, "Ti": 1.25}}}, "structure": {"repeat_in_the_plane_A": [[4.7789, 0.0, 0.0], [-2.3894, 14.998, 0.0]], "lower_crystal": {"fills_the_heights_below_A": 3.296, "vectors_A": [[-4.7789, 0.0, 0.0], [2.3894, -14.998, 0.0], [0.0, -5.8063, 1.1687]], "atoms_A": [["Ti", 3.663, 2.16, 12.938], ["Ti", 2.468, 1.678, 10.016], ["Si", 1.273, 0.096, 6.334], ["Si", 1.273, 2.296, 7.854], ["Si", 2.468, -0.607, 8.438], ["Si", 2.468, 3.963, 11.594]]}, "atoms_between_A": [["Si", -2.312, 14.605, 3.421], ["Ti", 1.271, 3.613, 3.587], ["Si", 0.074, 7.624, 3.752], ["Si", 1.275, 11.699, 3.997], ["Ti", 2.467, 0.71, 4.179], ["Si", 3.659, 4.711, 4.342], ["Si", 2.465, 8.802, 4.573], ["Ti", -1.113, 12.8, 4.767], ["Si", 0.077, 1.806, 4.938], ["Si", 1.257, 5.91, 5.147], ["Ti", 0.072, 9.901, 5.343], ["Si", 1.276, 13.906, 5.524], ["Si", 2.469, 2.996, 5.753], ["Ti", -1.122, 7.008, 5.904], ["Si", 2.462, 10.991, 6.107], ["Si", 1.283, 0.096, 6.358], ["Ti", 0.079, 4.104, 6.498], ["Si", 1.273, 8.09, 6.667], ["Si", 0.094, 12.166, 6.929], ["Ti", 3.662, 1.187, 7.114], ["Si", 2.45, 5.228, 7.233], ["Si", -1.122, 9.265, 7.507], ["Ti", 2.484, 13.272, 7.68], ["Si", 1.268, 2.293, 7.878], ["Si", 0.05, 6.407, 8.064], ["Ti", 1.267, 10.336, 8.277], ["Si", 0.115, 14.337, 8.439], ["Si", 3.597, 3.514, 8.606], ["Ti", 2.433, 7.517, 8.869], ["Si", -1.127, 11.437, 9.005], ["Si", 0.111, 0.565, 9.3], ["Ti", 1.263, 4.611, 9.373], ["Si", 0.058, 8.567, 9.69], ["Si", 1.335, 12.531, 9.852], ["Ti", 2.463, 1.631, 10.107], ["Si", 3.684, 5.772, 10.22], ["Si", 2.459, 9.889, 10.523], ["Ti", -1.094, 13.673, 10.551], ["Si", -0.02, 2.782, 10.598], ["Si", 1.226, 6.734, 10.922], ["Ti", 0.027, 10.816, 11.172], ["Si", 1.405, 14.558, 11.265], ["Si", 2.669, 3.927, 11.361], ["Ti", -1.106, 8.061, 11.96], ["Ti", 0.186, 4.799, 12.353], ["Si", 1.245, 2.029, 12.429], ["Si", 1.281, 9.196, 12.591], ["Si", -0.094, 12.817, 12.634], ["Ti", 2.265, 11.688, 13.027], ["Si", 3.449, 0.95, 13.109], ["Si", 1.362, 6.981, 13.239], ["Ti", -1.374, 14.75, 13.681], ["Si", 2.427, 3.845, 13.715], ["Si", -0.22, 10.643, 13.901], ["Si", 3.627, 6.459, 14.119], ["Ti", -0.058, 2.67, 14.497], ["Si", 1.124, 13.646, 14.49], ["Si", 2.436, 9.585, 14.738], ["Ti", 1.148, 5.472, 15.144], ["Si", 2.266, 1.576, 15.157], ["Si", -1.301, 12.449, 15.278], ["Ti", -0.004, 8.442, 15.386], ["Si", 3.558, 4.498, 15.796], ["Si", 4.704, 0.347, 15.948], ["Ti", 1.105, 11.376, 16.055], ["Si", 2.369, 7.431, 16.187], ["Si", 1.141, 3.245, 16.632], ["Ti", -0.085, 14.246, 16.674], ["Si", -1.243, 10.296, 16.853], ["Si", -0.075, 6.256, 17.152], ["Ti", 3.522, 2.152, 17.309], ["Si", 2.311, 13.163, 17.439], ["Si", 1.12, 9.086, 17.635], ["Ti", 2.295, 5.126, 17.889], ["Si", 1.134, 1.048, 18.05], ["Si", -0.063, 11.981, 18.261], ["Ti", -1.282, 8.027, 18.436], ["Si", -0.107, 3.991, 18.645], ["Si", 1.113, 14.863, 18.865], ["Ti", 2.316, 10.891, 19.022], ["Si", 1.115, 6.934, 19.224], ["Si", 2.306, 2.801, 19.454], ["Ti", -1.272, 13.783, 19.617], ["Si", -0.068, 9.8, 19.785], ["Si", 3.501, 5.738, 20.032], ["Ti", -0.083, 1.695, 20.202], ["Si", 1.122, 12.691, 20.38], ["Si", 2.318, 8.625, 20.616], ["Ti", 1.112, 4.616, 20.788], ["Si", 2.306, 0.59, 20.964], ["Si", -1.275, 11.505, 21.199], ["Ti", -0.08, 7.521, 21.378], ["Si", 3.503, 3.507, 21.542]], "upper_crystal": {"fills_the_heights_above_A": 21.664, "vectors_A": [[4.7789, 0.0, 0.0], [-2.3894, 14.998, 0.0], [0.0, 5.8063, 1.1687]], "atoms_A": [["Ti", -1.273, 12.838, 25.463], ["Ti", -0.079, 13.32, 22.541], ["Si", 1.116, 14.902, 18.859], ["Si", 1.116, 12.702, 20.379], ["Si", -0.079, 15.605, 20.963], ["Si", -0.079, 11.035, 24.118]]}}, "run_times": ["r²SCAN relaxation between two leads, in our DFT code (165 atoms): 18 s on one H200.", "r²SCAN transmission in our DFT code (247 atoms): 612 s on one H200.", "PBEsol transmission in our DFT code (247 atoms): 569 s on one H200.", "LAK transmission in our DFT code (247 atoms): 2,960 s on one H200."]}